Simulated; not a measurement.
{"formula": "RbNa5Be8O11", "space_group": "P-1", "property": "orbital make-up of the electronic states", "method": {"name": "r²SCAN, with Löwdin's projections of the states", "program": "our DFT code", "known_error": "In our tests on 61 crystals, our DFT code and VASP agreed within 0.05 eV on a centre and 1 point on a share nine times in ten, but another choice of orbitals often changes a share by 10 to 60% of itself, and typically moves a centre by 0.1 eV, or by 0.3 for an early metal's d and 0.7 for a metal's p."}, "notes": ["Our DFT code projects the states on free atoms' orbitals, made orthogonal by Löwdin's method, and our own script averages over energy, so counts and shares are approximate.", "A shell's centre is the mean energy of the middle 80% of its filled states, over all its element's atoms, and its marks are the means around their 10% and 90% points. Its count includes its share of the bonds, so a formally empty shell has one too.", "What a shell has below the lowest energy that is counted, as in the 2s bands of N, O and F, is left out, so its count can be short.", "Energies are from the valence-band top, and states are counted down to −12 eV, or −17 for Rb 4p. A shell may have gaps between its marks, so its centre is a mean and needn't be a level. Weight in a distant band can pull a mark far out, and the centre too.", "The shares of the highest filled and the lowest empty state are means over any states that are degenerate with them. Those within 0.3 eV can differ, since a flatter band nearby can outweigh that state.", "These states are calculated without spin–orbit coupling, which would split Rb 4p.", "The remaining notes are on the crystal's structure and ground state.", "The gap in r²SCAN is typically 20 to 30% too narrow, by our tests."], "caution": "Some of these results are doubtful; see the notes after them.", "structure": {"cell": {"a": 6.422, "b": 9.436, "c": 10.577, "alpha": 64.39, "beta": 89.39, "gamma": 70.19}, "sites": [["Rb", "2i", 0.2474, 0.265, 0.438], ["Na", "2i", 0.0899, 0.8636, 0.644], ["Na", "2i", 0.1283, 0.3601, 0.1278], ["Na", "2i", 0.2467, 0.0551, 0.0178], ["Na", "2i", 0.2512, 0.5552, 0.5273], ["Na", "2i", 0.262, 0.7663, 0.9619], ["Be", "2i", 0.0393, 0.1569, 0.7159], ["Be", "2i", 0.095, 0.6556, 0.2014], ["Be", "2i", 0.2155, 0.3914, 0.8532], ["Be", "2i", 0.2759, 0.8876, 0.3496], ["Be", "2i", 0.3331, 0.2182, 0.7409], ["Be", "2i", 0.3865, 0.7146, 0.2276], ["Be", "2i", 0.4455, 0.5882, 0.7746], ["Be", "2i", 0.4942, 0.9073, 0.7544], ["O", "2i", 0.0168, 0.3524, 0.9276], ["O", "2i", 0.0689, 0.8556, 0.4135], ["O", "2i", 0.0705, 0.3473, 0.678], ["O", "2i", 0.1249, 0.8419, 0.1644], ["O", "2i", 0.2132, 0.5732, 0.7811], ["O", "2i", 0.2875, 0.065, 0.2884], ["O", "2i", 0.304, 0.0403, 0.78], ["O", "2i", 0.3621, 0.5392, 0.2558], ["O", "2i", 0.4341, 0.2353, 0.8762], ["O", "2i", 0.4687, 0.7415, 0.7812], ["O", "2i", 0.4842, 0.7315, 0.3614]], "relaxed_in": "r²SCAN", "starting_structure": "a measured one from the Crystallography Open Database"}, "values": {"filled_shells": {"Rb 4p": {"electrons_per_atom": 5.9, "centre_eV": -9.25, "lower_mark_eV": -9.4, "upper_mark_eV": -8.8}, "O 2p": {"electrons_per_atom": 5.1, "centre_eV": -1.91, "lower_mark_eV": -4.2, "upper_mark_eV": -0.3}}, "shares_within_0.3_eV_of_the_valence_band_top_percent": {"O 2p": 96, "the rest": 4}, "shares_within_0.3_eV_of_the_conduction_band_bottom_percent": {"O 2p": 6, "the rest": 94}, "shares_of_the_highest_filled_state_percent": {"O 2p": 97, "the rest": 3}, "shares_of_the_lowest_empty_state_percent": {"O 2p": 3, "the rest": 97}}, "ground_state": {"method": "r²SCAN", "program": "our DFT code", "energy_above_hull_meV_per_atom": 0, "magnetic_order": "none"}, "notes_on_the_results": {"notes": ["The highest energy at which Rb 4p holds most of the states is −9.17 eV, and the next band begins 4.20 eV above that.", "The rest of the states lies in shells that aren't named, such as most elements' outer s, or in no orbital, as between the atoms. At the conduction-band bottom it is so large that the named shells are a poor description. Most metals' empty p shells aren't projected on, so their neighbours' counts and shares take in part of that weight."]}, "run_times": {"this_property": ["Our DFT code, r²SCAN single point with density of states (50 atoms, 60 k-points, 420-point k-mesh for the density of states): 3.2 min on 16 vCPUs (AMD EPYC)."]}}